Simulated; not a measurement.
{"formula": "ZnInCrS4", "space_group": "Imma", "property": "magnetic ordering temperature, exchange couplings and magnons", "method": {"name": "r²SCAN fit to collinear orders' energies, with a classical Monte Carlo", "program": "The DFT code and UppASD 6.0.2", "known_error": "On insulators in our tests, it came within a quarter of the measured ordering temperature for 8 of 17, and was mostly too high."}, "notes": ["The couplings are from the energies of collinear orders, with the relaxed crystal held. 14 runs were made, in cells of up to 28 atoms. The k-meshes have 24 to 48 points.", "The magnons are from linear spin-wave theory without anisotropy.", "The Curie–Weiss temperature is much rougher than an ordering temperature, and can have the wrong sign where couplings compete.", "A coupling's neighbours are the number of such pairs that an atom of its first site has, on average.", "With the same couplings, quantum spins S would have mean-field and Curie–Weiss temperatures (S + 1)/S times as large as these classical ones.", "For Cr, Mn, Fe and Ni, r²SCAN's couplings are about 1.2 to 2.2 times too strong (judging by Alaei et al., arXiv:2504.15764). Classical spins order too low, which partly hides that in the temperature.", "The remaining notes are on the crystal's structure and ground state.", "r²SCAN can choose the wrong magnetic order, or give one to a crystal that really has none."], "caution": "Some of these results are doubtful; see the notes after them.", "structure": {"cell": {"a": 7.253, "b": 7.317, "c": 10.391}, "sites": [["Zn", "4e", 0, 0.25, 0.6232], ["In", "4a", 0, 0, 0], ["Cr", "4c", 0.25, 0.25, 0.25], ["S", "8h", 0, 0.0231, 0.2511], ["S", "8i", 0.2478, 0.25, 0.0164]], "relaxed_in": "r²SCAN", "starting_structure": "a calculated one from the Alexandria database"}, "values": {"neel_temperature_K": 57, "mean_field_temperature_K": 99, "curie_weiss_temperature_K": 24, "model_keeps_the_order": true, "magnon_bandwidth_meV": 33, "fastest_magnon_speed_km_per_s": 5.1, "slowest_magnon_speed_km_per_s": 2.4, "mean_spins_with_what_they_induce_μB": {"Cr": 3.0}, "chief_couplings": [{"pair": "Cr–Cr", "distance_Å": 3.63, "neighbours": 2, "spins": "parallel", "J_meV": 9.9}, {"pair": "Cr–Cr", "distance_Å": 6.35, "neighbours": 4, "spins": "opposed", "J_meV": -1.3}, {"pair": "Cr–Cr", "distance_Å": 7.25, "neighbours": 2, "spins": "parallel", "J_meV": -1.3}, {"pair": "Cr–Cr", "distance_Å": 7.32, "neighbours": 6, "spins": "67% opposed", "J_meV": -0.8}, {"pair": "Cr–Cr", "distance_Å": 7.32, "neighbours": 4, "spins": "opposed", "J_meV": -0.3}]}, "ground_state": {"method": "r²SCAN", "program": "dft", "energy_above_hull_meV_per_atom": 28, "magnetic_order": "antiferromagnetic"}, "notes_on_the_results": {"notes": ["They are fitted to E = −Σ J e·e over pairs of unit vectors, so a positive J favours parallel spins. There are 6 couplings, out to 7.3 Å, which take in those of longer bonds. The fit misses the energies by 0.43 meV per spin, where those energies span 25 meV per spin. So large a misfit could hide weak couplings that matter, so the results are rough.", "All of one atom's couplings add up to: Cr +25.7 meV. In such a sum each counts as positive where it favours this order. In the model, parallel spins lie 9.8 meV per spin above this order, with the structure held.", "In the model this order is stable against every small turn, so no spiral, canting or other order lies lower.", "The remaining notes are on the crystal's structure and ground state.", "Without a U, the gap in r²SCAN of a compound with moments on an open d shell can be several times too narrow."]}, "run_times": {"this_property": ["r²SCAN single point, 5 runs (spin-polarised): from 17 s (14 atoms, 48 k-points) to 48 s (28 atoms, 24 k-points) on 4 vCPUs (AMD EPYC), summing to 2.9 min.", "r²SCAN single point, 9 runs (28 atoms, 24 k-points, spin-polarised): 11 to 18 s each on 16 vCPUs (AMD EPYC), summing to 2.1 min.", "UppASD, classical Heisenberg Monte Carlo temperature scan with the model's ground state and spin waves (4 spins and 36 couplings per cell, supercells of some thousands of spins): 26 s on 16 vCPUs (AMD EPYC).", "Together these used 52 vCPU-minutes."]}}